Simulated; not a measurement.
{"formula": "CrHfN", "space_group": "P4/nmm", "property": "band gap", "method": {"name": "HSE06, without phonons or spin–orbit coupling", "program": "dft", "known_error": "In our tests HSE06 left no gap in two magnets that are measured to have one of about 1 eV or more."}, "notes": ["The calculation keeps the crystal's symmetry, so it could miss a gap that needs orbitals or charges to order, or atoms to pair.", "The remaining notes are on the crystal's structure and ground state.", "r²SCAN can give a metal moments that are too large, or that the real one lacks, and can choose the wrong order.", "r²SCAN puts the magnetic metals Cr, Fe and Co too low in energy beside many of their compounds, so this crystal's energy above the hull may be too high."], "caution": "Some of these results are doubtful; see the notes after them.", "structure": {"origin_choice": 2, "cell": {"a": 3.132, "c": 7.457}, "sites": [["Cr", "2c", 0.25, 0.25, 0.0814], ["Hf", "2c", 0.25, 0.25, 0.6646], ["N", "2c", 0.25, 0.25, 0.3613]], "relaxed_in": "r²SCAN", "starting_structure": "a calculated one from the Alexandria database"}, "values": {"band_gap_eV": 0.0}, "ground_state": {"method": "r²SCAN", "program": "dft", "energy_above_hull_meV_per_atom": 68, "band_gap_eV": 0.0, "band_gap_with_spin_orbit_eV": 0.0, "magnetic_order": "antiferromagnetic"}, "notes_on_the_results": {"notes": ["The moments change markedly in HSE06: one on Cr is 2.70 μB, against 1.87 μB in r²SCAN.", "In a metal a hybrid usually overstates the moments of d electrons, so the larger moment needn't be the right one."]}, "run_times": {"this_property": ["HSE06 single point with band energies (12 atoms, 98 k-points, bands at 8 k-points, spin-polarised): 64 s on 16 vCPUs (AMD EPYC).", "PBEsol+U single point, 2 runs (12 atoms, 25 k-points, spin-polarised): 7 to 9 s each on 4 vCPUs (AMD EPYC).", "PBEsol+U search for the lowest filling of the orbitals (12 atoms, 25 k-points, spin-polarised, light settings): 6 s on 4 vCPUs (AMD EPYC).", "HSE06 single point (12 atoms, 98 k-points, spin-polarised): 46 s on 16 vCPUs (AMD EPYC).", "Together these used 31 vCPU-minutes."]}}